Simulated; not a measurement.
{"material": "bilayer NbRhTe₄", "family": "van der Waals bilayers", "design": {"layer": "NbRhTe4"}, "joint": "bilayer NbRhTe₄", "method": "Two layers in vacuum, at 0 K, with their atoms and lattice relaxed in r²SCAN+rVV10 (PAW, 500 eV, and 700 eV for the lattice). They are also pressed up to 1.2 Å closer and relaxed again, and the lower minimum is kept. Stiffnesses are those between the layers' centres of mass, with each plane of atoms free to move as a whole, and that for shear is the mean of two directions. The parted layers keep the joint's lattice. Where a crystal has two unlike gaps that alternate, only one is calculated. Band gaps are found on a k-mesh, where any spin–orbit shift is r²SCAN's, and any shift to HSE06 is interpolated from a mesh that may be coarser. Energies and forces have no spin–orbit coupling or dipole correction. No other stacking, magnetic order or charge-density wave is sought.", "check_against_measurements": {"summary": "Against the shear modes of few-layer graphene, hBN and 18 stacks of chalcogenides, measured by Raman scattering or pump and probe, the mean shear stiffness was 38% off in a change between two of them, and it met the check's bar only without Bi₂Te₃ (Zhao et al., 2014), which had been set aside beforehand. It was too low in every case, and by 26 to 62% in the tellurides, among them MnBi₂Te₄ (Bartram et al., 2022), the only magnet or ternary, and one crystal's softer direction was threefold off (Froehlicher et al., 2017). Against breathing modes the normal stiffness was too low in 17 of 20 crystals, and most of its error is from Bi₂Te₃ and MnBi₂Te₄, whose measurements others contradict. The gap was 0.15 Å wider on average than 26 bulk crystals' (Crystallography Open Database), or 0.08 Å without the four whose outermost atoms are pnictogens. The work of separation missed its bar, and at 0.19 J/m² off in a change did no better than predicting none.", "properties": {"shear stiffness": {"bar": "met", "least_change_taken_as_resolved": "40%"}, "normal stiffness": {"bar": "missed, with an error in a change of 76% on all 20 crystals, against a bar of 28%, and 104% for predicting no change", "least_change_taken_as_resolved": "80%"}, "gap between the layers": {"bar": "missed, with an error in a change of 0.33 Å, against a bar of 0.15, and 0.64 for predicting no change", "least_change_taken_as_resolved": "0.35 Å"}}, "failed": {"work of separation": "an error in a change of 0.19 J/m², against a bar of 0.10 and 0.19 for predicting no change"}}, "start": "The layers began as they lie in a library's structure of the crystal, which a learned potential had relaxed. The library doesn't list that structure as measured. Their gap began at 3.01 Å. Once relaxed, they were pressed 1.2 Å closer and relaxed again, which led to the same energy, within 0.002 J/m².", "spins": "The calculation has no spin polarisation.", "k_mesh": [14, 5], "values": {"normal_stiffness_GPa_per_nm": 55.7, "breathing_mode_per_cm": 25.2, "breathing_mode_share_of_rigid_motion": 1.0, "shear_stiffness_GPa_per_nm": 20.2, "shear_modes_per_cm": [11.2, 18.3], "gap_between_outermost_nuclei_angstrom": 2.711, "nearest_atoms": "Te–Te", "nearest_distance_angstrom": 3.8, "work_of_separation_J_per_m2": 0.371, "rigid_pull_angstrom_and_J_per_m2": [[-0.363, 0.0542], [-0.183, 0.0117], [-0.003, 0.0], [0.177, 0.008], [0.357, 0.0278], [0.537, 0.0541], [0.717, 0.0831], [0.897, 0.1125], [1.077, 0.1407]], "one_layer_as_it_lies_in_the_joint": {"method": "HSE06 plus r²SCAN's spin–orbit shift; so small a gap may close between the mesh's points", "band_gap_eV": 0.07}, "bilayer": {"method": "HSE06 plus r²SCAN's spin–orbit shift", "band_gap_eV": 0}}, "structure_before_relaxing": {"lattice_angstrom": [[3.7839, 0.0, 0.0], [0.0, 12.7274, 0.0], [0.0, 0.0, 25.92]], "symbols": ["Nb", "Rh", "Te", "Te", "Te", "Te", "Te", "Te", "Nb", "Rh", "Te", "Te", "Nb", "Te", "Te", "Te", "Rh", "Te", "Nb", "Te", "Te", "Rh", "Te", "Te"], "positions_angstrom": [[1.892, 0.656, 9.549], [0.0, 3.119, 9.384], [1.892, 2.439, 7.563], [0.0, 1.375, 11.454], [0.0, 11.869, 7.992], [1.892, 10.798, 10.93], [1.892, 4.406, 10.769], [0.0, 5.522, 8.128], [0.0, 9.283, 9.362], [1.892, 6.808, 9.516], [1.892, 8.557, 7.462], [0.0, 7.489, 11.334], [0.0, 12.072, 16.553], [1.892, 11.353, 18.458], [1.892, 0.858, 14.996], [0.0, 1.929, 17.934], [1.892, 9.608, 16.388], [0.0, 10.289, 14.567], [1.892, 3.445, 16.366], [0.0, 8.322, 17.773], [1.892, 7.205, 15.132], [0.0, 5.919, 16.52], [0.0, 4.171, 14.466], [1.892, 5.238, 18.338]], "layer": [0, 0, 0, 0, 0, 0, 0, 0, 0, 0, 0, 0, 1, 1, 1, 1, 1, 1, 1, 1, 1, 1, 1, 1]}, "structure": {"lattice_angstrom": [[3.7591, 0.0, 0.0], [0.0, 12.6473, 0.0], [0.0, 0.0, 25.92]], "symbols": ["Nb", "Rh", "Te", "Te", "Te", "Te", "Te", "Te", "Nb", "Rh", "Te", "Te", "Nb", "Te", "Te", "Te", "Rh", "Te", "Nb", "Te", "Te", "Rh", "Te", "Te"], "positions_angstrom": [[1.88, 0.691, 9.695], [0.0, 3.169, 9.54], [1.88, 2.464, 7.725], [0.0, 1.411, 11.584], [0.0, 11.823, 8.151], [1.88, 10.786, 11.09], [1.88, 4.425, 10.894], [0.0, 5.524, 8.267], [0.0, 9.269, 9.555], [1.88, 6.779, 9.637], [1.88, 8.574, 7.648], [0.0, 7.445, 11.474], [0.0, 11.961, 16.377], [1.88, 11.25, 18.275], [1.88, 0.804, 14.83], [0.0, 1.881, 17.769], [1.88, 9.486, 16.249], [0.0, 10.171, 14.423], [1.88, 3.364, 16.178], [0.0, 8.217, 17.608], [1.88, 7.139, 14.971], [0.0, 5.87, 16.322], [0.0, 4.107, 14.295], [1.88, 5.157, 18.132]], "layer": [0, 0, 0, 0, 0, 0, 0, 0, 0, 0, 0, 0, 1, 1, 1, 1, 1, 1, 1, 1, 1, 1, 1, 1]}, "run_times": ["r²SCAN+rVV10 relaxation of the lattice in the DFT code, 2 runs (24 atoms): 997 to 1,484 s each on 16 vCPUs (AMD EPYC).", "r²SCAN+rVV10 relaxation, 3 runs (12 to 24 atoms): 64 to 196 s each on 16 vCPUs (AMD EPYC, Intel Xeon).", "r²SCAN+rVV10 single points, 13 runs (24 atoms): 122 to 1,706 s each on 16 vCPUs (AMD EPYC, Intel Xeon).", "r²SCAN+rVV10 band edges, 4 runs (12 to 24 atoms): 32 to 96 s each on 16 vCPUs (AMD EPYC).", "r²SCAN spin–orbit band edges (12 atoms): 639 s on 16 vCPUs (Intel Xeon).", "HSE06 band edges, 2 runs (12 to 24 atoms): 789 to 938 s each on 16 vCPUs (AMD EPYC, Intel Xeon).", "r²SCAN spin–orbit band edges (24 atoms): 467 s on 60 vCPUs (AMD EPYC)."]}